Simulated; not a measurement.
{"material": "NbSi₂ on BP(001)", "family": "semiconductors under one contact", "design": {"semiconductor": "BP", "face": "(001)", "contact": "NbSi2"}, "name": "NbSi₂ on BP(001)", "semiconductor": "BP", "semiconductor_face": "(001)", "contact": "NbSi2", "contact_structure": "CrSi₂ type", "contact_space_group": "P6_222", "spin": "none, so any magnetic order is left out", "terminating_element": null, "segregated_element": null, "method": "Periodic cells of alternating semiconductor and contact, each with two interfaces and its own orientation of the contact, which takes the strain. The learned potential PET-MAD chose each cell's endings and arrangement. Our DFT code then relaxed all but the semiconductor's middle in r²SCAN (PAW, 480 eV). A barrier joins r²SCAN's Fermi level to the bulk's HSE06 band edges through the electrostatic potential in that middle, with spin–orbit coupling in the valence edge. It and the interface energy are means of the cell's two interfaces. The interface energy is against the bulk semiconductor and the strained contact, whose strain energy is the learned potential's, at the chemical potentials given, which are in the middle of any range that is left free, and against the pure element for any added atoms. That with no reservoir has each cell at the potentials that favour it least, of those that the two crystals allow. A relaxation has settled once its forces are under 0.12 eV/Å and the next step promises under 0.03 eV, or once they are under 0.35 eV/Å and two steps have gained under 0.03 eV.", "check_against_measurements": {"summary": "The calculated electron barriers were compared with 84 published values, for cleanly laid metals and a few silicides on 16 semiconductors, and their difference between two semiconductors under one contact was 0.42 eV off (root mean square), or 0.38 eV without two partly finished cases. Diamond, SiC, GaN and ZnO were then set aside, as their barriers had been 0.6 to 1.2 eV off in separate checks of changing the contact, and on the other eleven it was 0.30 eV off, against 0.58 eV for predicting none, with barriers that were 0.16 eV too low on average, and nearly 0.4 eV on ZnS, ZnTe and CdTe. The difference between two contacts on one III–V crystal was worse than predicting none, and so was that between two nitrides or other such compounds on Si or Ge. On Ge, counting a later comparison, six of the seven contacts that were calculated under 0.35 eV measure 0.49 to 0.60. The ordered alloys, InAs, GaSb, AlSb, AlP, BP, BAs, BeTe, CdSe, the polar faces of CdS, compound contacts on any of these but Si and Ge, hole barriers, interface energies and the effect of changing the face are unchecked.", "properties": {"electron barrier": {"bar": "missed, with an error in a change of 0.42 eV, against a bar of 0.40 and 1.50 for predicting no change, once two partly finished cases are counted", "least_change_taken_as_resolved": "0.45 eV"}}, "failed": {"a barrier's change between two contacts on one III–V crystal": "an error in a change of 0.22 eV, against a bar of 0.40 and 0.17 for predicting no change", "a barrier's change between two nitrides or other such compounds on Si or Ge": "an error in a change of 0.36 eV, against a bar of 0.40 and 0.26 for predicting no change"}}, "notes": ["with one cell, the barrier is that of the arrangement found, and another search could give a different one", "every interface is clean and at 0 K; the search lets the outer 3 to 4 Å of each crystal mix, which for a reactive metal can take up most or all of the contact, as that may be only 11 Å thick", "the search is short and can miss the lowest arrangement, and the barriers have no image lowering or band bending", "the k-mesh is shifted to leave out the zone's centre, so states at a band's very edge aren't sampled; a negative barrier means that the Fermi level lies in the band, and its size is rough", "VASP supplied the band edges' small steps from the k-mesh to the true extrema, and the spin–orbit shift"], "caution": "Some of these results are doubtful; see the notes after them.", "electron_barrier_eV": 1.21, "hole_barrier_eV": 0.74, "hse06_band_gap_eV": 1.95, "interface_energy_J_per_m2": 1.92, "interface_energy_with_no_reservoir_J_per_m2": 2.67, "values_are": "means over the cells", "cells_without_a_result": 0, "barrier_standard_error_eV": 0.21, "barrier_standard_error_is": "from the difference between a cell's two interfaces", "chemical_potentials_against_the_elements_eV": {"B": -0.48, "P": -0.48, "Nb": -0.8, "Si": -0.4}, "cells": [{"contact_face": "(10-10)", "contact_strains_percent": [0.2, -2.6], "area_angstrom2": 61.6, "formula": "B60Nb22P67Si38", "electron_barrier_eV": 1.21, "hole_barrier_eV": 0.74, "interface_energy_J_per_m2": 1.92, "rough_electron_barriers_at_the_semiconductors_upper_and_lower_faces_from_the_field_in_its_middle_eV": [1.0, 1.42], "k_mesh": [4, 4, 1], "largest_force_eV_per_angstrom": 0.063, "relaxation_settled": true, "thickest_mixed_layer_angstrom": 0.0, "contact_atoms": 60, "contact_atoms_over_3.6_angstrom_from_the_semiconductors": 42, "structure_from_the_learned_potential": {"lattice_angstrom": [[6.409, 0.0, 0.0], [0.0, 9.614, 0.0], [-1.51, 1.277, 39.361]], "species": ["Nb", "Nb", "Si", "Si", "Si", "Si", "Si", "Si", "Nb", "Nb", "Nb", "Nb", "Si", "P", "P", "P", "P", "P", "P", "B", "B", "B", "B", "B", "B", "P", "P", "P", "P", "P", "P", "B", "B", "B", "B", "B", "B", "P", "P", "P", "P", "P", "P", "B", "B", "B", "B", "B", "B", "P", "P", "P", "P", "P", "P", "B", "B", "B", "B", "B", "B", "P", "P", "P", "P", "P", "P", "B", "B", "B", "B", "B", "B", "P", "P", "P", "P", "P", "P", "B", "B", "B", "B", "B", "B", "P", "P", "P", "P", "P", "P", "B", "B", "B", "B", "B", "B", "P", "P", "P", "P", "P", "P", "B", "B", "B", "B", "B", "B", "P", "P", "P", "P", "P", "P", "B", "B", "B", "B", "B", "B", "P", "P", "P", "P", "P", "P", "B", "B", "B", "B", "B", "B", "P", "P", "P", "P", "P", "P", "P", "Si", "Si", "Nb", "Nb", "Nb", "Nb", "Si", "Si", "Si", "Si", "Si", "Nb", "Nb", "Si", "Si", "Si", "Si", "Si", "Si", "Nb", "Nb", "Nb", "Nb", "Si", "Si", "Si", "Si", "Si", "Si", "Nb", "Nb", "Si", "Si", "Si", "Si", "Si", "Si", "Nb", "Nb", "Nb", "Nb", "Si", "Si", "Si", "Si", "Si", "Si"], "cartesian_positions_angstrom": [[2.711, 6.58, -14.315], [2.652, 1.773, -14.32], [4.761, 3.078, -13.696], [0.569, 5.373, -13.515], [0.532, 0.511, -13.523], [4.872, 7.821, -13.504], [2.758, 8.898, -13.026], [2.669, 4.204, -12.99], [4.765, 0.758, -12.28], [0.455, 2.969, -12.284], [4.826, 5.353, -12.255], [0.624, 7.751, -12.113], [2.351, 1.405, -11.61], [4.862, 3.293, -10.461], [1.56, 9.364, -10.223], [1.599, 3.815, -10.217], [1.6, 6.176, -10.155], [4.844, 6.81, -10.134], [4.787, 9.123, -10.125], [3.246, 3.273, -9.216], [6.399, 3.294, -9.141], [6.399, 9.564, -9.058], [3.166, 9.465, -9.05], [3.202, 6.436, -9.026], [0.015, 6.442, -8.991], [3.195, 1.598, -8.078], [6.405, 1.633, -8.043], [3.271, 4.809, -7.951], [6.365, 4.826, -7.916], [0.045, 8.017, -7.854], [3.168, 7.979, -7.839], [4.796, 1.625, -6.884], [1.604, 1.608, -6.881], [1.614, 4.803, -6.831], [4.812, 8.004, -6.764], [4.806, 4.808, -6.761], [1.603, 8.004, -6.711], [1.605, 3.194, -5.704], [1.606, 6.386, -5.643], [1.607, 0.029, -5.67], [4.8, 3.19, -5.681], [4.811, 6.407, -5.637], [4.806, 0.027, -5.691], [3.209, 0.016, -4.539], [3.2, 3.198, -4.544], [3.206, 6.404, -4.516], [6.408, 0.016, -4.542], [6.41, 3.196, -4.55], [6.413, 6.4, -4.517], [3.205, 1.602, -3.399], [3.205, 4.807, -3.399], [3.205, 8.012, -3.399], [6.409, 1.602, -3.399], [6.409, 4.807, -3.399], [6.409, 8.012, -3.399], [4.807, 8.012, -2.266], [4.807, 1.602, -2.266], [4.807, 4.807, -2.266], [1.602, 8.012, -2.266], [1.602, 1.602, -2.266], [1.602, 4.807, -2.266], [4.807, 9.614, -1.133], [4.807, 3.205, -1.133], [4.807, 6.409, -1.133], [1.602, 9.614, -1.133], [1.602, 3.205, -1.133], [1.602, 6.409, -1.133], [0.0, 6.409, 0.0], [0.0, 0.0, 0.0], [0.0, 3.205, 0.0], [3.205, 6.409, 0.0], [3.205, 0.0, 0.0], [3.205, 3.205, 0.0], [0.0, 8.012, 1.133], [0.0, 1.602, 1.133], [0.0, 4.807, 1.133], [3.205, 8.012, 1.133], [3.205, 1.602, 1.133], [3.205, 4.807, 1.133], [1.602, 4.807, 2.266], [1.602, 8.012, 2.266], [1.602, 1.602, 2.266], [4.807, 4.807, 2.266], [4.807, 8.012, 2.266], [4.807, 1.602, 2.266], [1.602, 6.409, 3.399], [1.602, 0.0, 3.399], [1.602, 3.205, 3.399], [4.807, 6.409, 3.399], [4.807, 0.0, 3.399], [4.807, 3.205, 3.399], [3.206, 3.203, 4.536], [3.205, 6.409, 4.543], [3.206, 0.002, 4.54], [-0.001, 3.204, 4.526], [-0.002, 6.409, 4.534], [-0.0, 0.0, 4.53], [3.204, 4.798, 5.677], [3.205, 8.016, 5.682], [3.205, 1.605, 5.679], [-0.004, 4.798, 5.661], [-0.002, 8.015, 5.666], [-0.002, 1.605, 5.657], [1.589, 4.794, 6.798], [1.585, 1.608, 6.799], [4.823, 1.607, 6.806], [1.59, 8.014, 6.809], [4.815, 4.794, 6.809], [4.816, 8.02, 6.814], [1.593, 6.392, 7.921], [4.828, 6.401, 7.928], [1.572, 0.017, 7.936], [1.581, 3.197, 7.947], [4.818, 0.021, 7.953], [4.822, 3.192, 7.962], [3.208, 6.388, 9.015], [3.182, 0.033, 9.027], [3.19, 3.181, 9.051], [0.013, 6.397, 9.087], [6.41, 0.017, 9.136], [0.008, 3.205, 9.144], [3.194, 8.026, 10.073], [3.24, 4.776, 10.147], [3.149, 1.604, 10.219], [0.013, 7.983, 10.236], [0.034, 4.827, 10.283], [6.385, 1.621, 10.332], [4.733, 7.976, 11.217], [1.685, 8.026, 11.304], [1.705, 4.819, 11.352], [4.797, 4.793, 11.356], [4.702, 1.617, 11.391], [1.602, 1.602, 11.495], [2.186, 6.453, 12.359], [4.548, 9.538, 12.377], [4.461, 6.422, 12.414], [1.731, 9.528, 12.577], [4.623, 3.22, 12.584], [1.853, 3.304, 12.597], [6.212, 9.196, 13.64], [0.626, 4.194, 14.419], [1.614, 6.4, 14.52], [3.301, 9.087, 14.643], [3.262, 4.187, 14.661], [5.508, 1.873, 14.711], [5.511, 6.766, 14.7], [1.216, 0.648, 15.54], [3.317, 1.828, 15.926], [3.389, 6.617, 16.042], [5.437, 9.107, 16.108], [5.388, 4.372, 16.098], [1.156, 3.006, 16.758], [1.219, 7.903, 16.781], [3.267, 4.31, 17.364], [3.333, 9.155, 17.408], [5.418, 1.792, 17.388], [5.513, 6.606, 17.394], [1.186, 5.449, 18.02], [1.18, 0.655, 18.071], [3.316, 6.666, 18.797], [3.319, 1.866, 18.828], [5.444, 4.257, 18.801], [5.447, 9.068, 18.846], [1.171, 3.061, 19.578], [1.184, 7.863, 19.581], [5.45, 6.721, 20.233], [5.448, 1.911, 20.248], [3.308, 4.205, 20.223], [3.313, 9.013, 20.254], [1.177, 5.463, 20.889], [1.176, 0.653, 20.913], [3.317, 6.715, 21.553], [3.318, 1.914, 21.56], [5.451, 4.209, 21.554], [5.454, 9.008, 21.578], [1.187, 7.862, 22.237], [1.174, 3.056, 22.226], [3.327, 9.061, 23.003], [3.307, 4.265, 22.956], [5.447, 6.67, 22.978], [5.444, 1.857, 22.992], [1.171, 5.463, 23.773], [1.178, 0.649, 23.767], [5.449, 9.124, 24.461], [5.427, 4.336, 24.391], [3.339, 6.61, 24.416], [3.309, 1.787, 24.414]]}, "structure_relaxed_in_r2scan": {"lattice_angstrom": [[6.409, 0.0, 0.0], [0.0, 9.614, 0.0], [-1.572, 1.33, 39.455]], "species": ["Nb", "Nb", "Si", "Si", "Si", "Si", "Si", "Si", "Nb", "Nb", "Nb", "Nb", "Si", "P", "P", "P", "P", "P", "P", "B", "B", "B", "B", "B", "B", "P", "P", "P", "P", "P", "P", "B", "B", "B", "B", "B", "B", "P", "P", "P", "P", "P", "P", "B", "B", "B", "B", "B", "B", "P", "P", "P", "P", "P", "P", "B", "B", "B", "B", "B", "B", "P", "P", "P", "P", "P", "P", "B", "B", "B", "B", "B", "B", "P", "P", "P", "P", "P", "P", "B", "B", "B", "B", "B", "B", "P", "P", "P", "P", "P", "P", "B", "B", "B", "B", "B", "B", "P", "P", "P", "P", "P", "P", "B", "B", "B", "B", "B", "B", "P", "P", "P", "P", "P", "P", "B", "B", "B", "B", "B", "B", "P", "P", "P", "P", "P", "P", "B", "B", "B", "B", "B", "B", "P", "P", "P", "P", "P", "P", "P", "Si", "Si", "Nb", "Nb", "Nb", "Nb", "Si", "Si", "Si", "Si", "Si", "Nb", "Nb", "Si", "Si", "Si", "Si", "Si", "Si", "Nb", "Nb", "Nb", "Nb", "Si", "Si", "Si", "Si", "Si", "Si", "Nb", "Nb", "Si", "Si", "Si", "Si", "Si", "Si", "Nb", "Nb", "Nb", "Nb", "Si", "Si", "Si", "Si", "Si", "Si"], "cartesian_positions_angstrom": [[2.744, 6.601, -14.356], [2.696, 1.79, -14.326], [4.809, 3.11, -13.741], [0.61, 5.328, -13.567], [0.575, 0.474, -13.561], [4.898, 7.86, -13.529], [2.774, 8.921, -13.098], [2.732, 4.225, -13.08], [4.822, 0.784, -12.306], [0.515, 2.917, -12.37], [4.898, 5.384, -12.222], [0.641, 7.717, -12.152], [2.393, 1.355, -11.609], [4.864, 3.315, -10.456], [1.563, 9.347, -10.225], [1.59, 3.777, -10.236], [1.588, 6.164, -10.164], [4.831, 6.793, -10.097], [4.788, 9.136, -10.128], [3.236, 3.268, -9.224], [6.386, 3.303, -9.149], [6.4, 9.578, -9.065], [3.168, 9.463, -9.058], [3.188, 6.432, -9.032], [0.015, 6.441, -8.985], [3.188, 1.596, -8.075], [6.401, 1.638, -8.039], [3.258, 4.804, -7.954], [6.361, 4.825, -7.907], [0.046, 8.019, -7.859], [3.17, 7.974, -7.844], [4.792, 1.62, -6.885], [1.599, 1.608, -6.881], [1.609, 4.806, -6.829], [4.812, 8.002, -6.77], [4.8, 4.81, -6.762], [1.603, 8.006, -6.716], [1.604, 3.196, -5.704], [1.603, 6.389, -5.644], [1.605, 0.028, -5.673], [4.796, 3.19, -5.683], [4.808, 6.408, -5.638], [4.804, 0.022, -5.694], [3.207, 0.015, -4.539], [3.198, 3.198, -4.543], [3.204, 6.406, -4.516], [6.406, 0.015, -4.542], [6.409, 3.196, -4.55], [6.41, 6.4, -4.516], [3.205, 1.602, -3.399], [3.205, 4.807, -3.399], [3.205, 8.012, -3.399], [6.409, 1.602, -3.399], [6.409, 4.807, -3.399], [6.409, 8.012, -3.399], [4.807, 8.012, -2.266], [4.807, 1.602, -2.266], [4.807, 4.807, -2.266], [1.602, 8.012, -2.266], [1.602, 1.602, -2.266], [1.602, 4.807, -2.266], [4.807, 9.614, -1.133], [4.807, 3.205, -1.133], [4.807, 6.409, -1.133], [1.602, 9.614, -1.133], [1.602, 3.205, -1.133], [1.602, 6.409, -1.133], [0.0, 6.409, 0.0], [0.0, 0.0, 0.0], [0.0, 3.205, 0.0], [3.205, 6.409, 0.0], [3.205, 0.0, 0.0], [3.205, 3.205, 0.0], [0.0, 8.012, 1.133], [0.0, 1.602, 1.133], [0.0, 4.807, 1.133], [3.205, 8.012, 1.133], [3.205, 1.602, 1.133], [3.205, 4.807, 1.133], [1.602, 4.807, 2.266], [1.602, 8.012, 2.266], [1.602, 1.602, 2.266], [4.807, 4.807, 2.266], [4.807, 8.012, 2.266], [4.807, 1.602, 2.266], [1.602, 6.409, 3.399], [1.602, 0.0, 3.399], [1.602, 3.205, 3.399], [4.807, 6.409, 3.399], [4.807, 0.0, 3.399], [4.807, 3.205, 3.399], [3.207, 3.198, 4.538], [3.207, 6.404, 4.543], [3.206, -0.004, 4.543], [-0.001, 3.198, 4.526], [-0.001, 6.402, 4.531], [0.001, -0.005, 4.53], [3.208, 4.794, 5.676], [3.208, 8.006, 5.682], [3.207, 1.598, 5.68], [-0.0, 4.792, 5.657], [0.002, 8.003, 5.66], [0.001, 1.598, 5.656], [1.591, 4.785, 6.794], [1.587, 1.596, 6.801], [4.828, 1.594, 6.808], [1.59, 7.998, 6.805], [4.823, 4.786, 6.807], [4.828, 8.003, 6.811], [1.592, 6.376, 7.922], [4.835, 6.387, 7.932], [1.578, -0.004, 7.929], [1.588, 3.191, 7.942], [4.831, -0.003, 7.946], [4.83, 3.184, 7.956], [3.209, 6.378, 9.007], [3.19, -0.003, 9.01], [3.2, 3.173, 9.043], [0.019, 6.373, 9.106], [6.422, -0.008, 9.134], [0.016, 3.192, 9.14], [3.193, 7.997, 10.079], [3.251, 4.78, 10.134], [3.179, 1.566, 10.167], [0.017, 7.964, 10.243], [0.035, 4.792, 10.303], [6.418, 1.605, 10.314], [4.73, 7.966, 11.218], [1.69, 8.0, 11.32], [1.726, 4.795, 11.353], [4.778, 4.775, 11.371], [4.727, 1.571, 11.338], [1.66, 1.564, 11.446], [2.152, 6.412, 12.408], [4.576, 9.529, 12.353], [4.456, 6.428, 12.432], [1.714, 9.528, 12.555], [4.489, 3.161, 12.514], [2.089, 3.232, 12.492], [6.213, 9.298, 13.636], [0.784, 3.893, 14.4], [1.428, 6.214, 14.572], [3.352, 9.219, 14.642], [3.345, 4.315, 14.702], [5.48, 1.972, 14.794], [5.409, 6.944, 14.762], [1.202, 0.712, 15.646], [3.32, 1.903, 16.057], [3.306, 6.698, 16.041], [5.435, 9.232, 16.181], [5.485, 4.524, 16.128], [1.164, 3.08, 16.854], [1.189, 7.965, 16.824], [3.286, 4.414, 17.394], [3.312, 9.246, 17.458], [5.408, 1.883, 17.455], [5.47, 6.698, 17.444], [1.159, 5.53, 18.124], [1.158, 0.741, 18.154], [3.295, 6.76, 18.852], [3.299, 1.956, 18.884], [5.426, 4.323, 18.863], [5.432, 9.13, 18.904], [1.156, 3.134, 19.666], [1.162, 7.941, 19.656], [5.427, 6.8, 20.302], [5.428, 1.985, 20.312], [3.298, 4.272, 20.299], [3.296, 9.077, 20.317], [1.158, 5.536, 20.952], [1.16, 0.723, 20.976], [3.303, 6.799, 21.613], [3.297, 1.995, 21.616], [5.431, 4.262, 21.609], [5.428, 9.081, 21.636], [1.164, 7.934, 22.273], [1.153, 3.127, 22.26], [3.293, 9.117, 23.077], [3.285, 4.329, 23.018], [5.438, 6.749, 23.05], [5.434, 1.928, 23.06], [1.16, 5.531, 23.812], [1.154, 0.715, 23.826], [5.418, 9.189, 24.52], [5.414, 4.403, 24.439], [3.323, 6.67, 24.495], [3.29, 1.859, 24.472]]}}], "notes_on_the_results": {"notes": ["in cell 1 the two interfaces together are rich in the semiconductor's anions, as the search could choose among a face's endings and add atoms; a real contact with fewer to draw on could have another barrier", "the search could add or remove atoms at the chemical potentials given, as if from a reservoir, and the interface energy includes what that gained; had the two crystals been their only source, with pure elements left over, the same cells would give 2.67 J/m², or less if those elements reacted in turn"]}, "run_times": ["structure search with the learned potential PET-MAD (187 atoms): 936 s on 16 vCPUs (Intel Xeon).", "r²SCAN relaxation in our DFT code (187 atoms): 252 s on 16 vCPUs (AMD EPYC).", "r²SCAN single point in our DFT code (187 atoms): 510 s on 16 vCPUs (AMD EPYC)."]}